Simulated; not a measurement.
{"formula": "HfZr3", "space_group": "Pmmn", "property": "orbital make-up of the electronic states", "method": {"name": "r²SCAN, with Löwdin's projections of the states", "program": "our DFT code", "known_error": "In our tests on 61 crystals, our DFT code and VASP agreed within 0.05 eV on a centre and 1 point on a share nine times in ten, but another choice of orbitals often changes a share by 10 to 60% of itself, and typically moves a centre by 0.1 eV, or by 0.3 for an early metal's d and 0.7 for a metal's p."}, "notes": ["Our DFT code projects the states on free atoms' orbitals, made orthogonal by Löwdin's method, and our own script averages over energy, so counts and shares are approximate.", "A shell's centre is the mean energy of the middle 80% of its filled states, over all its element's atoms, and its marks are the means around their 10% and 90% points. Its count includes its share of the bonds, so a formally empty shell has one too.", "Energies are from the Fermi level, and states are counted down to −17 eV. A shell may have gaps between its marks, so its centre is a mean and needn't be a level. Weight in a distant band can pull a mark far out, and the centre too.", "Densities of states are of both spins, and are converged to about 5%, except beside narrow peaks and in dips. Those at the Fermi level are averaged over about 0.1 eV, so beside a steep edge they take in its tail.", "The rest of the states lies in shells that aren't named, such as most elements' outer s, or in no orbital, as between the atoms. Most metals' empty p shells aren't projected on, so their neighbours' counts and shares take in part of that weight.", "These states are calculated without spin–orbit coupling, which would split Hf 5d."], "structure": {"origin_choice": 2, "cell": {"a": 5.12, "b": 6.47, "c": 5.604}, "sites": [["Hf", "2a", 0.25, 0.25, 0.1695], ["Zr", "2b", 0.25, 0.75, 0.1622], ["Zr", "4e", 0.25, -0.0002, 0.6673]], "relaxed_in": "r²SCAN", "starting_structure": "a calculated one from the Open Quantum Materials Database"}, "values": {"filled_shells": {"Hf 5d": {"electrons_per_atom": 3.0, "centre_eV": -1.61, "lower_mark_eV": -2.9, "upper_mark_eV": -0.5}, "Zr 4d": {"electrons_per_atom": 3.1, "centre_eV": -1.61, "lower_mark_eV": -3.0, "upper_mark_eV": -0.5}}, "states_at_the_fermi_level_per_eV_per_atom": 0.74, "mean_states_per_eV_per_atom_in_ranges_from_the_fermi_level": {"−1.5 to 0 eV": 1.11, "−0.3 to 0 eV": 0.62, "0 to 0.3 eV": 1.19, "0 to 1.5 eV": 1.57}, "shares_at_the_fermi_level_percent": {"Zr 4d": 68, "Hf 5d": 20, "the rest": 11}, "states_at_the_fermi_level_per_eV_per_atom_of_its_element": {"Hf 5d": 0.6, "Zr 4d": 0.67}}, "ground_state": {"method": "r²SCAN", "program": "our DFT code", "energy_above_hull_meV_per_atom": 33, "magnetic_order": "none"}, "notes_on_the_results": {"notes": ["Within 1.5 eV of the Fermi level the density of states, per eV and atom and averaged over about 0.1 eV, is highest (1.80) at +1.45 eV. Within 1.5 eV of the Fermi level it is lowest (0.55) at −0.35 eV."]}, "run_times": {"this_property": ["Our DFT code, r²SCAN single point with density of states (8 atoms, 294 k-points, 1,560-point k-mesh for the density of states): 34 s on 16 vCPUs (Intel Xeon)."]}}